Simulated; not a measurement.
{"subject": "Diffusion of one H adatom on bare NiAl(110)", "series": ["Adatoms on bare NiAl(110), in which the adatom changes", "H adatoms on bare faces of compounds and semiconductors, in which the substrate changes"], "substrate": "The cell has Al₃₂Ni₃₂ and one adatom, in 11.43 × 9.90 Å at 125°, and is 21.6 Å high. The slab was cut from the bulk crystal, with 4 atomic layers. The lowest 2 are held at the bulk's places. Its lattice constants are r²SCAN+rVV10's. The clean slab was relaxed in each semilocal method, also from one random shake, which found nothing lower by over 0.02 eV.", "method": {"r²SCAN+rVV10": "Plane-wave PAW in the DFT code, with a cutoff of 510 eV (the middle of a smooth one), 3 × 3 k-points centred on Γ, Gaussian smearing of 0.15 eV extrapolated to zero, and a dipole correction. Sites and saddles were run without spin, unless a test of each found a lower magnetic state. Each site and saddle is converged to 0.03 eV/Å on DFT's own forces, and each saddle's DFT curvature along its path is negative or nearly zero, unless a doubt says otherwise. Forces had an SCF tolerance of 1e-6 eV an atom, which is looser than the default. Each energy had the default, and the program's search for lower electronic states.", "rev-vdW-DF2": "Converged in the same way in the same cell, with a cutoff of 510 eV. Its points began at r²SCAN+rVV10's, and it had no search of its own for other sites or paths.", "RPBE": "Converged in the same way in the same cell, with a cutoff of 510 eV. Its points began at r²SCAN+rVV10's, and it had no search of its own for other sites or paths.", "search": "The learned potential PET-OMat-S v1.0.0, corrected to this case's 13 r²SCAN+rVV10 points, proposed the structures. From 5 unlike places it found 2 sites and traced 5 paths between sites. Exchange with the surface's atoms isn't covered. Every energy here is DFT's, but which sites a saddle joins, and the stability of each point in other directions, rest on that corrected potential.", "left_out": "The energies have no zero-point or thermal part, and no spin–orbit coupling. The cell is neutral, and the surface has no defects but those named."}, "known_errors": ["Against 87 measured barriers on flat faces, mostly of metals, r²SCAN+rVV10's median error is 26% (0.08 eV), more often too high than too low, which misses our mark of 20%. Between cases that share an adatom or a substrate and differ by over 0.1 eV, it has the right order in 169 of 186 pairs, with a mean error of 47% of the mean difference. The measurements have errors too, and those of different laboratories sometimes differ severalfold. Only 9 of them aren't on metals (Ge(001), Si(001), TiO2(110), graphene), and there the median error is 31% (0.09 eV), or 26% in PBEsol.", "Against 26 measured adsorption energies of metal atoms, nearly all on metals, r²SCAN+rVV10's median error is 26% (0.53 eV; always guessing the measured median gives 15%), and it binds too strongly in 21. That misses our mark of 10%.", "A harder search from other starts, begun on another potential, was made for 19 random cases of this sort (4 slower ones, on the less symmetric faces above all, had not ended, and may do worse). It changed 1 of 18 barriers by over 0.03 eV (+0.12 eV), and 3 more had a value in only one of the searches. Rearranged structures are only met by chance, and it met one over 0.1 eV below the usual search's lowest in 4 of those cases. In one its lowest site was 0.1 eV (3%) lower.", "Thicker or wider slabs of this sort weren't tried with an adatom."], "meanings": "An adsorption energy is from the clean slab and the free atom, and is negative where the atom binds. A barrier for hopping is the highest saddle on the lowest route that was found from the adatom's lowest site to a copy of it, less that site's energy. A structure counts as rearranged, and not as a site, if an atom of the slab has left its place, or if the adatom lies over 2 Å below where it would touch the slab from above (by covalent radii).", "energies_eV": {"barrier for hopping, in the easiest direction": {"r²SCAN+rVV10": 0.228, "rev-vdW-DF2": 0.202, "RPBE": 0.2}, "barrier for hopping, in any other direction": {"r²SCAN+rVV10": 0.785, "rev-vdW-DF2": 0.699, "RPBE": 0.673}, "adsorption energy": {"r²SCAN+rVV10": -2.778, "rev-vdW-DF2": -2.726, "RPBE": -2.455}}, "agreement_between_methods": ["The barrier for hopping spans 0.028 eV among these 3 methods, or 13% of their mean size.", "The adsorption energy spans 0.323 eV among these 3 methods, or 12% of their mean size.", "They agree on the sign of each energy that more than one of them gives."], "rates_per_second": {"about": "At 25, 100, 250 and 400 °C, for crossing one copy of that saddle from the site that its barrier counts from, by transition-state theory with no tunnelling or recrossing. Every method takes r²SCAN+rVV10's prefactors, which treat the adatom alone, on a held slab, as a quantum harmonic oscillator. The prefactors haven't been checked against measurements, and an error of 0.1 eV in a barrier changes a rate 49-fold at 25 °C and 5.6-fold at 400 °C.", "hopping, in the easiest direction": {"prefactor": "1.0e13, 1.1e13, 1.1e13, 1.2e13 (from vibrations of 13.9, 31.6 and 33.4 THz at the site, and 23.5 and 47.8 THz across the saddle)", "r²SCAN+rVV10": "1.4e9, 8.9e9, 7.3e10, 2.3e11", "rev-vdW-DF2": "4.0e9, 2.0e10, 1.3e11, 3.7e11", "RPBE": "4.3e9, 2.1e10, 1.4e11, 3.8e11", "fastest_over_slowest": "3, 2.4, 1.9, 1.6"}, "hopping, in any other direction": {"prefactor": "2.7e13, 2.3e13, 2.0e13, 1.8e13 (from vibrations of 13.9, 31.6 and 33.4 THz at the site, and 28.7 and 30.7 THz across the saddle)", "r²SCAN+rVV10": "1.4e0, 5.7e2, 5.4e5, 2.5e7", "rev-vdW-DF2": "4.1e1, 8.3e3, 3.6e6, 1.1e8", "RPBE": "1.1e2, 1.9e4, 6.5e6, 1.7e8", "fastest_over_slowest": "78, 33, 12, 6.9"}}, "routes_in_r²SCAN+rVV10": {"barrier for hopping, in the easiest direction": "The route runs along [001]. On the corrected potential the route has 2 moves, of 1.6 and 1.6 Å, and advances by (2.9, 0.0) Å.", "barrier for hopping, in any other direction": "The route runs across [001]. On the corrected potential the route has 4 moves, of 1.6, 2.0, 1.6 and 0.5 Å, and advances by (0.0, -4.0) Å."}, "sites_and_saddles_in_r²SCAN+rVV10": {"lowest site": {"nearest_neighbours_A": "2 Ni at 1.68", "height_over_the_clean_slab's_outermost_atom_A": 0.79, "most_displaced_atom_of_the_slab": "Ni, by 0.08 Å", "adatom's_Bader_charge_e": -0.45, "adatom's_Hirshfeld_moment_muB": 0.0, "change_in_the_work_function_eV": -0.06, "atoms_around_the_adatom_A": "H 0.00 0.00 0.00; Ni 1.35 -0.27 -0.95; Ni -1.35 -0.27 -0.95; Al 0.00 1.82 -0.82; Al 0.00 -2.36 -0.82; Al 0.00 -0.27 -2.93; Al 2.85 1.75 -0.80; Al -2.85 1.75 -0.80; Ni 1.42 1.75 -2.91; Ni -1.42 1.75 -2.91; Al 2.85 -2.28 -0.79; Al -2.85 -2.28 -0.79; Ni 1.42 -2.28 -2.91; Ni -1.42 -2.28 -2.91; Al 2.85 -0.27 -2.87; Al -2.85 -0.27 -2.87; Ni 1.44 3.79 -0.99; Ni -1.44 3.79 -0.99"}, "saddle of the hop in the easiest direction": {"energy_over_the_lowest_site_eV": 0.228, "nearest_neighbours_A": "1 Ni at 1.54", "height_over_the_clean_slab's_outermost_atom_A": 1.1, "most_displaced_atom_of_the_slab": "Ni, by 0.09 Å", "adatom's_Bader_charge_e": -0.47, "adatom's_Hirshfeld_moment_muB": 0.0, "change_in_the_work_function_eV": -0.05, "adatom's_rough_share_of_the_motion_along_the_path": 0.98, "atoms_around_the_adatom_A": "H 0.00 0.00 0.00; Ni -0.49 0.79 -1.23; Al 0.88 -1.26 -1.11; Al -2.00 -1.23 -1.13; Ni 2.35 0.81 -1.31; Al 0.89 2.84 -1.12; Al 0.89 0.78 -3.20; Ni -0.54 -1.23 -3.22; Ni -0.56 -3.25 -1.31; Al -1.98 2.81 -1.10; Ni -3.44 0.79 -1.29; Al -1.98 0.78 -3.18; Al 3.74 -1.23 -1.09; Ni 2.31 -1.23 -3.21; Ni 2.31 -3.25 -1.29"}, "saddle of the hop in another direction": {"energy_over_the_lowest_site_eV": 0.785, "nearest_neighbours_A": "2 Al at 1.83", "height_over_the_clean_slab's_outermost_atom_A": 1.02, "most_displaced_atom_of_the_slab": "Al, by 0.07 Å", "adatom's_Bader_charge_e": -0.73, "adatom's_Hirshfeld_moment_muB": 0.0, "change_in_the_work_function_eV": -0.03, "adatom's_rough_share_of_the_motion_along_the_path": 0.83, "atoms_around_the_adatom_A": "H 0.00 0.00 0.00; Al 1.48 0.00 -1.07; Al -1.48 0.00 -1.07; Ni 0.00 2.00 -1.17; Ni 0.00 -2.00 -1.17; Ni 0.00 0.00 -3.16; Ni -2.88 -2.03 -1.22; Ni 2.88 -2.03 -1.22; Ni -2.88 2.02 -1.22; Ni 2.88 2.02 -1.22; Al 1.42 2.02 -3.10; Al 1.42 -2.02 -3.10; Al -1.42 2.02 -3.10; Al -1.42 -2.02 -3.10"}, "other site 1": {"energy_over_the_lowest_site_eV": 0.211, "nearest_neighbours_A": "1 Ni at 1.55", "height_over_the_clean_slab's_outermost_atom_A": 1.04, "most_displaced_atom_of_the_slab": "Ni, by 0.06 Å", "adatom's_Bader_charge_e": -0.53, "adatom's_Hirshfeld_moment_muB": 0.0, "change_in_the_work_function_eV": -0.05, "atoms_around_the_adatom_A": "H 0.00 0.00 0.00; Ni 0.00 1.00 -1.18; Al -1.43 -1.02 -1.06; Al 1.43 -1.02 -1.07; Ni 0.00 -3.04 -1.26; Ni -2.89 1.01 -1.25; Ni 2.90 1.01 -1.25; Ni 0.00 -1.02 -3.17; Al -1.44 3.04 -1.05; Al 1.44 3.04 -1.05; Al -1.43 1.00 -3.13; Al 1.43 1.00 -3.13"}}, "clean_surface": {"work_function_eV": {"r²SCAN+rVV10": 4.87, "rev-vdW-DF2": 4.87, "RPBE": 4.61}, "top_layer's_d_band_centre_from_the_Fermi_level_eV": {"r²SCAN+rVV10": {"Ni": -1.64}}}, "free_atom": {"moment_muB": {"r²SCAN+rVV10": 1.0, "rev-vdW-DF2": 1.0, "RPBE": 1.0}}, "run_times": ["r²SCAN+rVV10 relaxation of a clean slab (64 atoms): 407 s on 16 vCPUs (AMD EPYC).", "search for sites and paths on the learned potential PET-OMat-S v1.0.0 (65 atoms): 77 s on 8 vCPUs (AMD EPYC).", "r²SCAN+rVV10 single points that steer the search in the DFT code, 2 runs (65 atoms): 12 to 17 s each on one H100.", "search for sites and paths on the learned potential PET-OMat-S v1.0.0, corrected to the DFT points so far, 3 runs (65 atoms): 83 to 168 s each on 8 vCPUs (AMD EPYC, Intel Xeon).", "r²SCAN+rVV10 points that settle a minimum, and its search for lower states, in the DFT code, 2 runs (65 atoms): 32 to 42 s each on one H100.", "r²SCAN+rVV10 points that settle a saddle, and its search for lower states, in the DFT code, 2 runs (65 atoms): 34 to 35 s each on one H100.", "r²SCAN+rVV10 single point of a clean slab, with the search for lower states, in the DFT code (64 atoms): 502 s on 16 vCPUs (AMD EPYC).", "r²SCAN+rVV10 states of a free atom in the DFT code (1 atoms): 43 s on 8 vCPUs (AMD EPYC).", "r²SCAN+rVV10 single points for the adatom's vibrations in the DFT code, 3 runs (65 atoms): 20 to 30 s each on one H100.", "rev-vdW-DF2 relaxation of a clean slab, 2 runs (64 atoms): 36 to 160 s each on 16 vCPUs (AMD EPYC).", "rev-vdW-DF2 single point of a clean slab, with the search for lower states, in the DFT code (64 atoms): 18 s on one H100.", "rev-vdW-DF2 states of a free atom in the DFT code (1 atoms): 23 s on 8 vCPUs (AMD EPYC).", "rev-vdW-DF2 points that settle a minimum, and its search for lower states, in the DFT code, 2 runs (65 atoms): 28 to 37 s each on one H100.", "rev-vdW-DF2 points that settle a saddle, and its search for lower states, in the DFT code, 2 runs (65 atoms): 27 to 38 s each on one H100.", "RPBE relaxation of a clean slab, 2 runs (64 atoms): 27 to 177 s each on 16 vCPUs (AMD EPYC).", "RPBE single point of a clean slab, with the search for lower states, in the DFT code (64 atoms): 25 s on one H100.", "RPBE states of a free atom in the DFT code (1 atoms): 10 s on 8 vCPUs (AMD EPYC).", "RPBE points that settle a minimum, and its search for lower states, in the DFT code, 2 runs (65 atoms): 22 to 29 s each on one H100.", "RPBE points that settle a saddle, and its search for lower states, in the DFT code, 2 runs (65 atoms): 24 to 32 s each on one H100."]}